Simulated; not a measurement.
{"formula": "Cs2TlGa3F12", "space_group": "R-3m", "property": "electric field gradients and quadrupole couplings", "method": {"name": "r²SCAN", "program": "dft", "known_error": "In our tests on 74 crystals, 83 quadrupole couplings of various elements lay typically 10% from the measured ones, and within 25% four times in five, though small ones can be far off."}, "notes": ["The gradients are for atoms at rest. Vzz is the tensor's principal value of largest size. A coupling is the size of eQVzz/h, for the isotope's tabulated quadrupole moment Q (Stone, IAEA, INDC(NDS)-0833, 2021). A site's number counts its element's sites in the structure's order.", "Spin–orbit coupling is left out, which can move the gradients at and beside Tl. In our tests it moved some heavy elements' by next to nothing, and Bi's in Bi₂Se₃ by over half.", "We haven't compared a gradient at Tl with measurement, so the known error doesn't cover it.", "The remaining notes are on the crystal's structure and ground state.", "Without spin–orbit coupling, the gap in r²SCAN of a halide of Tl or Pb is typically about 10% too narrow.", "With spin–orbit coupling a gap in r²SCAN is usually too narrow, so it needn't be nearer the real one than the gap without."], "values": {"sites": {"Cs": {"Vzz_1e21_V_per_m2": -5.28, "asymmetry": 0.0, "isotope": "133Cs", "quadrupole_coupling_size_MHz": 0.438, "highest_NQR_line_MHz": 0.094}, "Tl": {"Vzz_1e21_V_per_m2": 4.03, "asymmetry": 0.0}, "Ga": {"Vzz_1e21_V_per_m2": -9.44, "asymmetry": 0.03, "Vzz_axis": "towards a neighbouring F", "isotope": "69Ga", "quadrupole_coupling_size_MHz": 39.0, "highest_NQR_line_MHz": 19.5}, "F1": {"Vzz_1e21_V_per_m2": 11.8, "asymmetry": 0.32}, "F2": {"Vzz_1e21_V_per_m2": 10.8, "asymmetry": 0.02}}}, "structure": {"cell": {"a": 7.369, "c": 18.931}, "sites": [["Cs", "6c", 0, 0, 0.3848], ["Tl", "3a", 0, 0, 0], ["Ga", "9d", 0.5, 0, 0.5], ["F", "18h", 0.1269, 0.8731, 0.1542], ["F", "18h", 0.1454, 0.8546, 0.738]], "relaxed_in": "r²SCAN", "starting_structure": "a calculated one from the Alexandria database"}, "ground_state": {"method": "r²SCAN", "program": "dft", "energy_above_hull_meV_per_atom": 0, "magnetic_order": "none"}, "notes_on_the_results": {"notes": ["Among the atoms of Ga, Vzz lies along 3 different directions.", "By Löwdin's projections, Ga's p orbital along the axis of Vzz holds 0.38 electrons, and the two across it 0.36 each on average. These counts move charge from anions to cations, so they compare only between sites with like neighbours, and to about 0.03 electron. In our tests an imbalance of under 0.2 electron followed the gradient poorly."]}, "run_times": {"this_property": ["r²SCAN single point with electric field gradients (18 atoms, 5×5×5 k-mesh): 19 s on 4 vCPUs (Intel Xeon).", "r²SCAN single point (18 atoms, 5×5×5 k-mesh): 24 s on 4 vCPUs (Intel Xeon).", "Together these used 2.9 vCPU-minutes."]}}